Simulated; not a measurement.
{"formula": "LiNi2Ge", "space_group": "Fm-3m", "property": "orbital make-up of the electronic states", "method": {"name": "r²SCAN, with Löwdin's projections of the states", "program": "our DFT code", "known_error": "In our tests on 61 crystals, our DFT code and VASP agreed within 0.05 eV on a centre and 1 point on a share nine times in ten, but another choice of orbitals often changes a share by 10 to 60% of itself, and typically moves a centre by 0.1 eV, or by 0.3 for an early metal's d and 0.7 for a metal's p."}, "notes": ["Our DFT code projects the states on free atoms' orbitals, made orthogonal by Löwdin's method, and our own script averages over energy, so counts and shares are approximate.", "A shell's centre is the mean energy of the middle 80% of its filled states, over all its element's atoms, and its marks are the means around their 10% and 90% points. Its count includes its share of the bonds, so a formally empty shell has one too.", "Energies are from the Fermi level, and states are counted down to −12 eV, or −17 for Ge 4s and Ge 4p. A shell may have gaps between its marks, so its centre is a mean and needn't be a level. Weight in a distant band can pull a mark far out, and the centre too.", "Densities of states are of both spins, and are converged to about 5%, except beside narrow peaks and in dips. Those at the Fermi level are averaged over about 0.1 eV, so beside a steep edge they take in its tail.", "The rest of the states lies in shells that aren't named, such as most elements' outer s, or in no orbital, as between the atoms. Most metals' empty p shells aren't projected on, so their neighbours' counts and shares take in part of that weight."], "structure": {"cell": {"a": 5.617}, "sites": [["Li", "4a", 0, 0, 0], ["Ni", "8c", 0.25, 0.25, 0.25], ["Ge", "4b", 0.5, 0.5, 0.5]], "relaxed_in": "r²SCAN", "starting_structure": "a calculated one from the Materials Project"}, "values": {"filled_shells": {"Ni 3d": {"electrons_per_atom": 9.0, "centre_eV": -2.06, "lower_mark_eV": -3.6, "upper_mark_eV": -1.0}, "Ge 4s": {"electrons_per_atom": 1.4, "centre_eV": -9.91, "lower_mark_eV": -11.1, "upper_mark_eV": -5.9}, "Ge 4p": {"electrons_per_atom": 3.4, "centre_eV": -4.29, "lower_mark_eV": -6.1, "upper_mark_eV": -1.6}}, "states_at_the_fermi_level_per_eV_per_atom": 0.59, "mean_states_per_eV_per_atom_in_ranges_from_the_fermi_level": {"−1.5 to 0 eV": 0.8, "−0.3 to 0 eV": 0.81, "0 to 0.3 eV": 0.5, "0 to 1.5 eV": 0.35}, "shares_at_the_fermi_level_percent": {"Ni 3d": 69, "Ge 4p": 19, "Ge 4s": 2, "the rest": 9}, "states_at_the_fermi_level_per_eV_per_atom_of_its_element": {"Ni 3d": 0.82, "Ge 4s": 0.049, "Ge 4p": 0.45}}, "ground_state": {"method": "r²SCAN", "program": "our DFT code", "energy_above_hull_meV_per_atom": 6, "magnetic_order": "none"}, "notes_on_the_results": {"notes": ["Within 1.5 eV of the Fermi level the density of states, per eV and atom and averaged over about 0.1 eV, is highest (2.91) at the lower end of that range. Within 1.5 eV of the Fermi level it is lowest (0.23) at the upper end of that range."]}, "run_times": {"this_property": ["Our DFT code, r²SCAN single point with density of states (4 atoms, 11×11×11 k-mesh, 20×20×20 k-mesh for the density of states): 9 s on 4 vCPUs (AMD EPYC)."]}}